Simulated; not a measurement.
{"formula": "Hf3CrCo8", "space_group": "R3m", "property": "relaxed structure and formation energy", "method": {"name": "r²SCAN", "program": "dft", "known_error": "On magnetic metals in our tests, it missed measured formation enthalpies by 0.08 eV per atom and volumes by 2% on average. Its competing phases and elements may have used any of our builds. Put on one zero, their energies agreed within 0.13 meV per atom in nine of ten, but about one magnetic run in fifty ended in another state."}, "notes": ["A learned potential took the relaxation's first steps, and DFT finished it. No distortion of lower symmetry was looked for, except any that an order of spins or orbitals brings, so the crystal may be unstable against one.", "The values with spin–orbit coupling rest on a further run, with no atom moved and the spins started along c. All the others leave it out.", "The hull is built from a list of measured and predicted phases of these elements, in the same method. Most of those were relaxed by a learned potential and then loosely by DFT, which in a few left the potential's cell as it was.", "In our tests the cohesive energies of 22 transition metals missed by 0.4 eV per atom on average, and a compound carries its elements' errors in proportion.", "The states at the Fermi level are averaged over about 0.1 eV.", "A label such as Hf1 counts that element's sites, in the structure's order.", "Our list of phases has no other structure of this formula, so none was compared.", "r²SCAN puts the magnetic metals Cr, Fe and Co too low in energy beside many of their compounds, so one that has been made can seem unstable, most of all where that element is among its competing phases. In our tests, the formation energies of CoSb, Co₂P, Zr₂Co, HfCo₂, FeGe, FeSi and Cr₃Si lay about 0.1 to 0.2 eV per atom above measured ones, but those of Pt's alloys with Cr or Fe (CrPt₃, FePt, FePt₃ and Fe₃Pt) lay about as far below.", "r²SCAN can give a metal moments that are too large, or that the real one lacks, and can choose the wrong order."], "structure": {"cell": {"a": 4.828, "c": 23.691}, "sites": [["Hf", "3a", 0, 0, 0], ["Hf", "3a", 0, 0, 0.1289], ["Hf", "3a", 0, 0, 0.5117], ["Cr", "3a", 0, 0, 0.6322], ["Co", "3a", 0, 0, 0.3173], ["Co", "3a", 0, 0, 0.817], ["Co", "9b", 0.1668, 0.8332, 0.4007], ["Co", "9b", 0.1667, 0.8333, 0.9007]], "relaxed_in": "r²SCAN", "before_relaxation": {"source": "a calculated one from the Alexandria database", "space_group": "R3m", "cell": {"a": 4.824, "c": 23.567}, "sites": [["Hf", "3a", 0, 0, 0], ["Hf", "3a", 0, 0, 0.1297], ["Hf", "3a", 0, 0, 0.5129], ["Cr", "3a", 0, 0, 0.6338], ["Co", "3a", 0, 0, 0.3178], ["Co", "3a", 0, 0, 0.8183], ["Co", "9b", 0.1673, 0.8327, 0.4012], ["Co", "9b", 0.1682, 0.8318, 0.9016]]}}, "values": {"formation_energy_eV_per_atom": -0.204, "energy_above_hull_meV_per_atom": 31, "cohesive_energy_eV_per_atom": 5.24, "band_gap_eV": 0.0, "states_at_fermi_level_per_eV_per_atom": 0.96, "unenhanced_sommerfeld_coefficient_mJ_per_K2_per_mol_of_atoms": 2.26, "density_g_per_cm3": 11.03, "volume_Å3_per_atom": 13.29, "magnetic_order": "ferromagnetic", "kind_of_order_is_decided_in_this_method": true, "net_moment_μB_per_formula_unit": 13.44, "formation_energy_with_spin_orbit_eV_per_atom": -0.208, "band_gap_with_spin_orbit_eV": 0.0, "states_at_fermi_level_with_spin_orbit_per_eV_per_atom": 0.96, "dimensions_of_bonding": 3, "is_polar": true, "nearest_neighbours_Å": {"Co–Co": 2.41, "Hf–Co": 2.74, "Cr–Co": 2.79}, "neighbours": {"Hf1": "12 Co (3 at 2.74, 3 at 2.81 and 6 at 2.89 Å), 3 Cr at 2.90 Å and 1 Hf at 3.05 Å", "Hf2": "12 Co (6 at 2.82, 3 at 2.83 and 3 at 2.85 Å) and 4 Hf (3 at 3.02 and 1 at 3.05 Å)", "Hf3": "12 Co (6 at 2.75, 3 at 2.87 and 3 at 2.98 Å), 1 Cr at 2.85 Å and 3 Hf at 3.02 Å", "Cr": "12 Co (3 at 2.79, 3 at 2.82 and 6 at 2.86 Å) and 4 Hf (1 at 2.85 and 3 at 2.90 Å)", "Co1": "6 Co at 2.42 Å, 3 Hf at 2.81 Å and 3 Cr at 2.82 Å [icosahedron]", "Co2": "6 Co (3 at 2.41 and 3 at 2.42 Å) and 6 Hf (3 at 2.83 and 3 at 2.87 Å) [icosahedron]", "Co3": "6 Co (3 at 2.41 and 3 at 2.42 Å), 1 Cr at 2.79 Å and 5 Hf (2 at 2.82, 2 at 2.89 and 1 at 2.98 Å) [icosahedron]", "Co4": "6 Co (2 at 2.41 and 4 at 2.42 Å), 4 Hf (1 at 2.74, 2 at 2.75 and 1 at 2.85 Å) and 2 Cr at 2.86 Å [icosahedron]"}, "lowest_mixture_of_other_formulas": [{"formula": "Hf6Co23", "space_group": "Fm-3m", "share_of_atoms": 0.711, "formation_energy_eV_per_atom": -0.211, "structure_is_from": "the Materials Project"}, {"formula": "HfCo", "space_group": "Pm-3m", "share_of_atoms": 0.206, "formation_energy_eV_per_atom": -0.412, "structure_is_from": "the Materials Project"}, {"formula": "Cr", "share_of_atoms": 0.083}], "energy_above_that_mixture_meV_per_atom": 31}, "notes_on_the_results": {"notes": ["The formation energy is relative to hcp Hf, antiferromagnetic bcc Cr and ferromagnetic fcc Co (lower in r²SCAN than its usual form)."]}, "run_times": {"relaxation_and_ground_state": ["The learned potential PET-OMat, first guess at the structure, which DFT may not use (12 atoms): 7 s on 4 vCPUs (Intel Xeon).", "r²SCAN single point, 2 runs (12 atoms, spin-polarised): 46 s (64 k-points) and 3.1 min (256 k-points, light settings) on 4 vCPUs.", "r²SCAN relaxation, 4 runs (spin-polarised, 6 steps): from 33 s (12 atoms, 256 k-points) to 71 s (24 atoms, 128 k-points) on 16 vCPUs, summing to 3.6 min.", "r²SCAN single point, 16 runs (12 atoms, 256 k-points, spin-polarised, light settings): 28 s to 5.8 min each on 4 vCPUs, summing to 36 min.", "r²SCAN single point, 21 runs (spin-polarised): from 16 s to 2.3 min (both of those: 24 atoms, 128 k-points, light settings) on 16 vCPUs, summing to 15 min.", "r²SCAN single point with band energies (12 atoms, 784 k-points, bands at 154 k-points, spin-polarised): 49 s on 16 vCPUs (AMD EPYC).", "r²SCAN single point with density of states (12 atoms, 108 k-points, 864-point k-mesh for the density of states, spin-polarised): 31 s on 16 vCPUs (Intel Xeon).", "r²SCAN+SOC single point with density of states (12 atoms, 108 k-points, 864-point k-mesh for the density of states): 69 s on 16 vCPUs (AMD EPYC).", "Together these used 8.3 vCPU-hours."]}}